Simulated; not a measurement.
{"formula": "La2MgGeO6", "space_group": "R-3", "property": "point defect", "of": {"defect": "Al on Mg's site"}, "method": {"name": "HSE06 supercell at one k-point, with the atoms held where r²SCAN left them after a search in PBEsol, and corrected for its size", "program": "VASP 6.6.1, with our DFT code for the band gap and the permittivities, and pydefect 0.10.1 for the correction", "known_error": "Twenty donors' levels were 0.13 eV from measured ones on average, but the eight deeper than 0.1 eV were 0.3 off and the worst 1.2."}, "notes": ["Charges from +1 to −1 were calculated, in a supercell of 70 atoms whose images lie 9.5 Å apart. There, at one mean-value k-point, away from Γ, VASP relaxed eight defect structures with PBEsol, and then, with r²SCAN, the best at each charge that the defect held. A relaxation stops, often at its first step in the second functional, once it is predicted to gain under 4 meV more in the first or 8 meV in the second, and that gain is counted. One that runs out of steps may have up to 50 meV left. The size correction (after Kumagai and Oba) uses a static permittivity of 22 to 33 by axis.", "Only the nearest neighbours are listed, so longer bonds may be left out.", "The remaining notes are on the crystal's structure and ground state.", "The gap in r²SCAN is typically 20 to 30% too narrow, by our tests."], "caution": "Some of these results are doubtful; see the notes after them.", "values": {"host_band_gap_eV": 6.0, "stable_charges": [1, -1], "transition_levels": [{"charges": "+1/-1", "above_valence_band_eV": 5.26, "below_conduction_band_eV": 0.74}]}, "structure": {"cell": {"a": 5.521, "c": 13.334}, "sites": [["La", "6c", 0, 0, 0.2506], ["Mg", "3a", 0, 0, 0], ["Ge", "3b", 0, 0, 0.5], ["O", "18f", 0.0148, 0.4494, 0.2477]], "relaxed_in": "r²SCAN", "starting_structure": "a measured one from the Crystallography Open Database"}, "ground_state": {"method": "r²SCAN", "program": "our DFT code", "energy_above_hull_meV_per_atom": 0, "magnetic_order": "none"}, "notes_on_the_results": {"notes": ["VASP then ran HSE06 on four of the defect's structures and on the perfect cell, with the atoms held. Those are the states that were stable in r²SCAN or might become so, and the hybrid hasn't tested any other charge. The valence-band top is the perfect cell's highest level, moved by r²SCAN's step from its k-point to the true top, and the gap of 6.0 eV is HSE06's by our DFT code.", "As the Fermi level rises through the gap, the defect's charge goes from +1 to −1. (+1/−1) lies 5.26 eV above the valence-band top and 0.74 eV below the conduction-band bottom. It takes more than one electron at once (negative U), and there the charge 0 lies 0.70 eV higher by a hydrogen-like estimate.", "Counting from the valence-band top, the study from r²SCAN's energies, in the same gap, has (+1/−1) at 5.29 eV.", "At a charge of +1, it has 6 O at 1.93 Å, where Mg had 6 O at 2.04 Å. At a charge of −1, it has 6 O at 1.76 to 1.99 Å, where Mg had 6 O at 2.04 Å.", "Much of the conduction-band bottom lies on La, whose 4f levels r²SCAN misplaces, so the defect's levels are less sure than usual. At a charge of −1 the extra electrons spread widely from each of the search's usual starting structures that settled in PBEsol, whose conduction band lies too low. So three distorted starting structures were relaxed again at a k-point where that band lies 0.21 eV higher. The lowest structure that kept those electrons localised was relaxed in r²SCAN at the usual k-point, and kept them there too.", "HSE06 often makes so wide a gap too narrow, by a few tenths of an eV or, in the widest, by over 2 eV, so levels may lie further from one edge or both than is given, and one just inside the true gap may be missed.", "The remaining notes are on the crystal's structure and ground state.", "The crystal's relaxation began in space group R3 with 10 atoms in the primitive cell, and ended within 0.03 Å of the higher symmetry of space group R-3."]}, "run_times": {"this_property": ["Our DFT code, r²SCAN single point, 2 runs (10 atoms): 4 s (80 k-points) and 6 s (7×7×7 k-mesh) on 4 vCPUs (AMD EPYC).", "Our DFT code, HSE06 single point with band energies (10 atoms, 50 k-points, bands at 3 k-points): 28 s on 16 vCPUs (AMD EPYC).", "Our DFT code, r²SCAN single point with band energies (10 atoms, 162 k-points, bands at 4 k-points): 7 s on 4 vCPUs (AMD EPYC).", "Our DFT code, r²SCAN DFPT Γ-point phonons, permittivity and Born charges with their ground state (10 atoms, 80 k-points, further k-points of its own for the field's response): 17 s on 16 vCPUs (AMD EPYC).", "pydefect, finite-size charge corrections, 16 runs: 2 to 3 s each on 4 vCPUs (AMD EPYC), summing to 43 s.", "Its runs, timed or not, include those on the perfect crystal, and the semilocal search for the defect's structures."]}}